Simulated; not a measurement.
{"film": "amorphous In–Ga–Zn oxide (In:Ga:Zn = 1:3:6)", "defect": "one H in an oxygen vacancy", "method": "Plane-wave PAW DFT in VASP 6.6.1, with the potentials In_d, Ga_d_GW, Zn, O and H, at 450 eV, in a periodic amorphous cell of about 72 metal atoms, made self-consistent at the one k-point (¼, ¼, ¼). Each run begins with a rough one in PBEsol, which in a charged cell gives a BRMIX warning, as it starts from neutral atoms. Every run is a single point at a structure that r²SCAN relaxed in our DFT code, in a cell that a learned potential had quenched. A defect's structure is a minimum from a search about one site. It needn't be the lowest there, nor its charge the stable one. The cell has one defect for about 100 O, and a uniform background cancels any charge. Its O are matched to the perfect film's by the least movement, which also names any vacant site, and a distance from the defect is from the nearest of that site and its H. r²SCAN and LAK are meta-GGAs, and HSE06 is a screened hybrid. A quadrupole coupling, as NMR sees it, is C_Q = eQV_zz/h, where V_zz is the largest principal value in size of the electric field gradient at the nucleus, with the atoms at rest and no spin. η is that tensor's asymmetry, from 0 to 1, and near 1 the sign of C_Q means little. Q is 2.85783 for ²H, −25.58 for ¹⁷O, 772 for ¹¹⁵In, 107 for ⁷¹Ga and 122 for ⁶⁷Zn, in mb (Pyykkö, Mol. Phys. 116, 1328, 2018), the last good to 8%. The cores are frozen, so their polarisation is left out. The atoms described are any H, any hydroxyl's O, the nearest metal to any H on metal and, where electrons are trapped, the nearby metal or pair of metals whose spheres gain most s electrons in r²SCAN. Beside an H, those must also match the metals that hold the electrons in our DFT code. If that leaves no O or no metal, the most changed one is added, which is that within 4 Å whose 1s level the defect moves most, up or down. In, Ga and Zn count as bonded to O within 2.65, 2.35 and 2.5 Å, and to H within 2.45, 2.2 and 2.25, and H to O within 1.3.", "film's_making": "The film is modelled by 8 cubic, periodic and stoichiometric cells of 154 atoms, with no surface and no hydrogen of their own. A learned potential cooled each from a melt, at 10 K/ps from 1,900 to 700 K, at no pressure. r²SCAN relaxed the cells to zero pressure, though a cube keeps a shear stress of about 1 GPa, and aged them: it put a vacancy (neutral, and +2) or a proton at each O, or a hydride beside each metal atom, relaxed, undid that and relaxed again, and kept any form that was over 0.04 eV lower with no O–O or metal–metal bond. A wider search can still find lower ones. A sputtered or ALD film isn't made so, and its structure may differ.", "known_errors": "Against PySCF's r²SCAN with all electrons in 11 small molecules, the gradients at In, Ga and Zn were on average 10 to 12% too small with the usual potentials, and 2 to 4% with semicore ones, which free the next s and p shells. With either they were about 4% too small at O, and 3% too large at H. In four cells of amorphous InGaZnO₄, semicore potentials raised In's by 10%, Ga's by 9% and Zn's by 4%. No value here is corrected for that. In five defects' cells with the usual potentials, a cutoff of 600 eV or four k-points moved an element's in r²SCAN by under 1% on average. No larger cell was tried, and no second code has repeated a film.", "lab_check": "Against seven measured couplings of Zn, Ga and O in crystalline oxides and hydroxides, r²SCAN's median miss was 20%, which misses our bar of 15%, LAK's 20% and HSE06's 18%. r²SCAN's were 20 to 26% too small at three Ga, 43% at the one Zn, and up to 17% too large at three O. With semicore potentials, which we tried afterwards, its median miss was 18%. We found none at In or H, or in a film.", "series": "Quadrupole couplings: single H atoms in oxygen vacancies in amorphous In–Ga–Zn oxide (In:Ga:Zn = 1:3:6)", "cell": {"name": "cell 3, site 112", "atoms_with_no_defect": "In7 Ga21 Zn42 O84", "side_Å": 12.53, "film's_density_g/cm³": 5.44}, "charge": "−1", "hydrogen_is": "H on metal", "metals_about_the_vacant_site_in_the_perfect_film": "GaZn3", "atoms_within_4_Å_of_the_defect_or_described_below,_by_their_numbers_in_this_cell,_xyz_in_Å": "the vacant site: 1.08 2.99 2.67; H 153: 0.00 0.00 0.00; Zn 68: -0.17 2.93 2.15; Zn 66: 1.85 1.87 3.13; Ga 17: -1.11 -0.04 -1.11; Zn 31: 1.63 4.31 3.45; Zn 42: 0.38 -0.23 1.70; O 120: 1.03 1.59 1.32; Zn 54: 1.19 1.87 -0.58; O 83: -0.63 -1.81 -1.56; O 104: -0.62 1.73 -1.73; O 118: 1.55 -1.69 1.26; O 149: -1.52 -0.66 2.17; Zn 34: 0.86 -2.76 -0.11; O 95: -2.86 0.08 -0.61; O 141: -1.68 2.03 3.03; O 87: 0.88 0.19 3.68; O 109: 2.69 0.73 -1.21; O 86: -1.15 3.85 0.75; O 77: 3.61 1.59 3.84; O 102: 3.32 5.16 2.88; O 140: 0.92 5.61 4.68; O 79: 3.47 3.11 0.26; Zn 29: -2.83 0.81 1.92; Zn 33: 4.36 4.21 1.52; Zn 55: -2.16 -2.44 1.71; Zn 62: -1.80 3.14 -0.98; In 1: -1.14 0.27 4.16; Zn 30: 0.04 5.08 -0.36; O 100: -0.75 -3.68 0.80; O 122: 0.83 -6.16 0.83; Zn 50: 0.60 -2.43 -2.97; Zn 64: -1.66 -3.43 -0.89; Ga 11: 3.29 -1.45 1.66", "about_this_form": ["Its H is bonded as at charge +1, and metals nearby trap the two further electrons. Except in Ga-rich films with no In, such forms nearly always lie over their site's form at +1 in HSE06, even with the Fermi level at the conduction edge."], "nuclei": [{"nucleus": "²H of atom 153", "is": "an H on metal", "neighbours_(and_how_many_O_each_metal_has)": "Ga at 1.57 Å (3 O), Zn at 1.75 Å (4 O); nearest O at 2.31 and 2.47 Å", "C_Q_MHz": {"r²SCAN": 0.096, "LAK": 0.099, "HSE06": 0.098}, "η": {"r²SCAN": 0.15, "LAK": 0.15, "HSE06": 0.16}}, {"nucleus": "¹⁷O of atom 120", "is": "the most changed O within 4 Å", "neighbours_(and_how_many_O_each_metal_has)": "Zn at 1.93 Å (4 O), Zn at 1.97 Å (4 O), Zn at 1.98 Å (3 O), Zn at 2.01 Å (3 O)", "from_the_defect_Å": 1.94, "in_the_perfect_film": "Ga at 1.93 Å (4 O), Zn at 1.96 Å (4 O), Zn at 1.99 Å (4 O), Zn at 2.05 Å (4 O)", "moved_from_there_Å": 1.48, "in_the_perfect_film_in_r²SCAN": {"C_Q_MHz": 2.57, "η": 0.8}, "C_Q_MHz": {"r²SCAN": -2.18, "LAK": -2.06, "HSE06": -2.27}, "η": {"r²SCAN": 0.91, "LAK": 0.87, "HSE06": 0.85}}, {"nucleus": "⁷¹Ga of atom 17", "is": "the nearest metal to an H on metal", "neighbours": "O at 1.83, 1.88 and 1.94 Å; H at 1.57 Å; nearest metal Zn at 3.04 Å", "from_the_defect_Å": 1.57, "in_the_perfect_film": "O at 1.84, 1.87, 1.90 and 1.93 Å; nearest metal Zn at 2.81 Å", "moved_from_there_Å": 0.28, "in_the_perfect_film_in_r²SCAN": {"C_Q_MHz": 18.2, "η": 0.21}, "C_Q_MHz": {"r²SCAN": 23.9, "LAK": 23.7, "HSE06": 24.6}, "η": {"r²SCAN": 0.64, "LAK": 0.64, "HSE06": 0.62}}, {"nucleus": "⁶⁷Zn of atom 31", "is": "a metal with a share of the trapped electrons", "neighbours": "O at 1.93 and 1.98 Å; nearest metal Zn at 2.47 Å", "from_the_defect_Å": 1.63, "in_the_perfect_film": "O at 1.83, 1.89 and 1.90 Å; nearest metal Zn at 2.96 Å", "moved_from_there_Å": 0.33, "s_electrons_gained_in_r²SCAN": 0.1, "in_the_perfect_film_in_r²SCAN": {"C_Q_MHz": 56.7, "η": 0.23}, "C_Q_MHz": {"r²SCAN": 44.8, "LAK": 45.3, "HSE06": 46.0}, "η": {"r²SCAN": 0.34, "LAK": 0.35, "HSE06": 0.38}}], "other_atoms_within_4_Å": {"columns": "the atom (and its neighbours), its distance from the defect in Å, C_Q in MHz in the perfect film in r²SCAN, the same here in r²SCAN, LAK and HSE06, and η here in r²SCAN", "rows": ["Zn 68 (3 O, was 4 O) 1.36 15.1 13.3 13.3 13.0 0.70", "Zn 66 (3 O) 1.44 57.6 21.4 21.8 22.1 0.70", "Zn 42 (4 O and 1 H, was 4 O) 1.75 20.7 9.2 9.0 9.2 0.64", "Zn 54 (4 O) 2.29 33.9 18.5 19.0 19.0 0.53", "O 83 (GaZn3) 2.47 -4.39 3.92 3.77 4.01 0.94", "O 104 (GaZn3) 2.52 4.65 3.31 3.15 3.42 0.97", "O 118 (GaZn2) 2.62 4.98 4.83 4.48 5.00 0.59", "O 149 (InZn3) 2.73 2.31 2.40 2.33 2.41 0.36", "Zn 34 (4 O) 2.89 -36.7 35.5 35.9 36.2 0.94", "O 95 (InGa2, was InGa2Zn) 2.93 3.26 3.78 3.55 4.01 0.80", "O 141 (InZn3) 2.94 1.79 -1.76 -1.68 -1.82 0.79", "O 87 (InZn3) 2.99 -1.80 -1.93 -1.78 -2.14 0.98", "O 109 (GaZn2) 3.03 5.31 5.33 4.98 5.50 0.26", "O 86 (Zn4) 3.07 -1.80 2.15 2.03 2.19 0.93", "O 77 (GaZn2) 3.12 3.82 4.84 4.52 5.00 0.47", "O 102 (InZn3) 3.12 3.05 2.28 2.11 2.37 0.42", "O 140 (GaZn2) 3.31 5.62 5.32 4.93 5.52 0.40", "O 79 (Ga2Zn) 3.40 4.59 5.07 4.78 5.22 0.12", "Zn 29 (4 O, was 5 O) 3.51 29.3 -26.4 -26.8 -27.4 0.70", "Zn 33 (4 O) 3.68 31.7 33.1 33.7 33.6 0.40", "Zn 55 (4 O) 3.68 21.4 19.5 19.9 20.0 0.34", "Zn 62 (4 O) 3.75 18.2 21.4 21.9 21.7 0.09", "In 1 (5 O) 3.81 258 217 214 227 0.68", "Zn 30 (4 O) 3.82 -15.8 -15.7 -15.9 -16.5 0.81", "O 100 (GaZn3) 3.84 -3.30 -2.95 -2.75 -3.10 0.66", "O 122 (GaZn2) 3.85 5.25 5.59 5.20 5.75 0.18", "Zn 50 (4 O) 3.88 14.3 19.1 19.3 19.4 0.35", "Zn 64 (4 O) 3.92 -16.4 -18.9 -19.0 -19.6 0.54", "Ga 11 (4 O) 3.96 -18.9 -21.0 -20.9 -21.9 0.39"]}, "run_times": ["r²SCAN ground state, with core levels and field gradients, in VASP, 2 runs (154 atoms): 355 to 483 s each on 16 vCPUs (AMD EPYC).", "LAK ground state, with core levels and field gradients, in VASP (154 atoms): 650 s on 16 vCPUs (AMD EPYC).", "HSE06 ground state, with core levels and field gradients, in VASP (154 atoms): 2,955 s on 16 vCPUs (AMD EPYC)."]}